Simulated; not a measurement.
{"formula": "KLiBaZnF6", "space_group": "F-43m", "property": "refractive index and optical absorption", "method": {"name": "r²SCAN by independent particles, moved to HSE06's gap, without excitons, local fields, phonons or spin–orbit coupling", "program": "dft", "known_error": "In our tests on 54 crystals with direct gaps over 1.2 eV, it missed the refractive index measured below the gap by 3% on average, while Abbe numbers were about a quarter too high, and absorption near the edge was often only half the measured."}, "notes": ["The onsets rest on HSE06's gap, which is too narrow in such halides, and leave out excitons, which lower a real edge and so take back part of that error. In our tests on five, that gap lay from 1.5 eV under the measured edge of absorption to 0.3 above it.", "The remaining notes are on the crystal's structure and ground state.", "The gap of a halide in r²SCAN is typically 25 to 35% too narrow, by our tests."], "caution": "The crystal's structure or ground state is in some doubt; see the notes after the results.", "values": {"refractive_index_at_long_wavelengths": 1.51, "electronic_permittivity": 2.27, "refractive_index_at_589_nm": 1.51, "abbe_number": 100, "onset_of_direct_absorption_at_1_per_μm_eV": 9.49, "onset_above_band_gap_eV": 1.21, "onset_of_direct_absorption_at_10_per_μm_eV": 9.77, "direct_absorption_at_589_nm_per_μm": 0, "efficiency_of_an_ideal_solar_cell_0.5_μm_thick_by_direct_absorption_percent": 0.0}, "structure": {"cell": {"a": 8.047}, "sites": [["K", "4a", 0, 0, 0], ["Li", "4c", 0.25, 0.25, 0.25], ["Ba", "4b", 0.5, 0.5, 0.5], ["Zn", "4d", 0.75, 0.75, 0.75], ["F", "24g", 0.4997, 0.25, 0.25]], "relaxed_in": "r²SCAN", "starting_structure": "a calculated one from the Materials Project"}, "ground_state": {"method": "r²SCAN", "program": "dft", "energy_above_hull_meV_per_atom": 0, "magnetic_order": "none"}, "notes_on_the_results": {"notes": ["Every transition is moved up by 1.62 eV, which makes the least direct gap 8.29 eV, as in HSE06. That is also its band gap.", "The transition across r²SCAN's least direct gap, at Γ, is forbidden or nearly so: its Kane energy 2|p|²/m is under 0.01 eV. The first transition at that point whose mean Kane energy is 1 eV or more lies 1.22 eV higher.", "Direct absorption that is under 1 per μm, but can still matter in a thick piece, begins at the least direct gap of 8.29 eV.", "Up to 15 eV, the mean ε₂, smoothed by 0.1 eV, has a peak of 3.1 at 11.7 eV.", "The remaining notes are on the crystal's structure and ground state.", "Learned potentials relaxed some other structures of this formula and put them higher, and DFT didn't calculate them, so one may still be lower."]}, "run_times": {"this_property": ["HSE06 single point (10 atoms, 4×4×4 k-mesh): 9 s on 16 vCPUs (Intel Xeon 6975P-C).", "r²SCAN single point with independent-particle optics (10 atoms, 5×5×5 k-mesh, 77 bands, k·p interpolation between the k-points): 21 s on 4 vCPUs (AMD EPYC).", "r²SCAN single point with independent-particle optics (10 atoms, 5×5×5 k-mesh, 1 k-point for the optics, 28 empty bands): 6 s on 4 vCPUs (AMD EPYC).", "Together these used 4.2 vCPU-minutes."]}}